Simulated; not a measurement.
{"material": "amorphous Ta₂O₅ on GaN", "family": "amorphous insulators on GaN and silicon carbide", "design": {"channel": "GaN", "host": "Ta", "guest": null, "share": 0.2, "nitrogen": 0}, "what": "one cell of amorphous Ta₂O₅", "formula": "Ta28O70", "method": "Quenched from the melt with the learned potential PET-MAD, which also gave the vibrations, and relaxed with its cell in r²SCAN (our DFT code). The gap with vibrations is from one snapshot, so its difference from the gap at rest is noisy. A gap is at Γ. It passes over one filled level for every 20 anions, and up to as many empty ones that are spread over fewer than ten atoms. The optical permittivity is from r²SCAN in VASP.", "check_against_measurements": {"summary": "Barriers for holes were compared with 18 photoemission values from three groups, mostly of simple oxides on GaN. A change of insulator within one group's values was 0.63 eV off, against 1.03 eV for predicting no change, but among the metal oxides alone it was hardly better than predicting no change. Barriers for electrons failed the same check (1.6 eV off, no better than no change), and oxynitrides, the interface's own dipole and the other properties are unchecked.", "properties": {"barrier for holes": {"bar": "missed, with an error in a change of 0.63 eV, where 0.5 was allowed and predicting no change gives 1.03", "least_change_taken_as_resolved": "0.65 eV"}}, "failed": {"barrier for electrons": "an error in a change of 1.63 eV, against a bar of 0.50 and 1.60 for predicting no change"}}, "caveats": ["The hybrid's gaps of these glasses can miss those of real films by about 2 eV either way. Silica's is 9.9 eV against a measured 8.9 (Afanas'ev and Stesmans, 2000), and MgO's barriers on GaN are 2.3 eV for holes and 0.1 for electrons, against a measured 1.2 and 2.8 (Supardan and colleagues, 2019)."], "caution": "Some of these results are doubtful; see the notes after them.", "quench_ps": 14.1, "partly_crystallised": false, "density_g_cm3": 6.126, "optical_permittivity_zz": 3.461, "gap_ev": {"r2scan": 4.054, "hse06": 5.125, "dielectric_dependent_pbe0": 6.257, "dielectric_dependent_pbe0_with_vibrations": 6.056}, "cations": {"Ta": {"anions_around": 5.393, "median_bond_angstrom": 1.94}}, "largest_force_left_ev_angstrom": 0.037, "structure_from_learned_potential": {"lattice_angstrom": [[11.87, 0.0, 0.0], [0.0, 11.87, 0.0], [0.0, 0.0, 11.87]], "sites_fractional": [["O", 0.9641, 0.4143, 0.3458], ["Ta", 0.5096, 0.6352, 0.3255], ["Ta", 0.8316, 0.3864, 0.7045], ["O", 0.7939, 0.0489, 0.5533], ["Ta", 0.2688, 0.6282, 0.9311], ["Ta", 0.6143, 0.0615, 0.8893], ["O", 0.2067, 0.9207, 0.4235], ["O", 0.6845, 0.6839, 0.9456], ["O", 0.9988, 0.9296, 0.4643], ["O", 0.9993, 0.1019, 0.7696], ["O", 0.0352, 0.0716, 0.0572], ["O", 0.1365, 0.7018, 0.8933], ["O", 0.3275, 0.4896, 0.6048], ["O", 0.5213, 0.0565, 0.1727], ["O", 0.9051, 0.5098, 0.6474], ["Ta", 0.9455, 0.4734, 0.4867], ["O", 0.3198, 0.1475, 0.0577], ["O", 0.2456, 0.4968, 0.8291], ["O", 0.4831, 0.0829, 0.4031], ["Ta", 0.0029, 0.144, 0.1914], ["O", 0.7172, 0.9898, 0.3224], ["Ta", 0.678, 0.153, 0.5991], ["O", 0.2223, 0.1027, 0.7432], ["O", 0.904, 0.6321, 0.9001], ["O", 0.5661, 0.8269, 0.0915], ["O", 0.4652, 0.7857, 0.288], ["O", 0.0027, 0.8821, 0.8658], ["O", 0.7636, 0.3733, 0.2505], ["O", 0.5257, 0.126, 0.6155], ["Ta", 0.9001, 0.4401, 0.1904], ["O", 0.1514, 0.326, 0.6819], ["Ta", 0.8163, 0.7048, 0.3513], ["O", 0.5533, 0.1795, 0.9843], ["Ta", 0.4584, 0.1991, 0.1166], ["O", 0.7106, 0.2986, 0.6444], ["O", 0.6114, 0.8969, 0.8609], ["O", 0.5068, 0.3201, 0.4512], ["Ta", 0.2858, 0.3966, 0.7186], ["Ta", 0.3826, 0.1056, 0.7025], ["O", 0.3737, 0.2208, 0.2629], ["O", 0.1211, 0.934, 0.2038], ["Ta", 0.9825, 0.7543, 0.9623], ["Ta", 0.0737, 0.8653, 0.3344], ["O", 0.1565, 0.1493, 0.2167], ["Ta", 0.601, 0.0945, 0.3036], ["O", 0.4734, 0.6152, 0.1626], ["O", 0.6414, 0.4783, 0.0238], ["Ta", 0.1477, 0.6265, 0.1955], ["O", 0.7091, 0.0081, 0.0068], ["O", 0.8453, 0.8177, 0.0189], ["Ta", 0.2066, 0.0035, 0.556], ["O", 0.4589, 0.0546, 0.827], ["O", 0.0869, 0.1223, 0.5541], ["O", 0.4294, 0.5477, 0.9209], ["O", 0.1066, 0.506, 0.5056], ["O", 0.3833, 0.275, 0.7371], ["Ta", 0.6841, 0.8434, 0.9913], ["Ta", 0.4927, 0.5003, 0.0516], ["O", 0.1328, 0.9152, 0.6719], ["O", 0.3039, 0.1449, 0.5331], ["O", 0.6562, 0.6846, 0.3663], ["O", 0.5716, 0.4836, 0.3161], ["O", 0.9497, 0.2861, 0.1564], ["O", 0.5947, 0.2431, 0.2414], ["Ta", 0.4034, 0.8029, 0.1372], ["O", 0.9249, 0.0685, 0.3056], ["Ta", 0.3905, 0.2249, 0.4169], ["Ta", 0.2566, 0.4962, 0.4467], ["O", 0.3918, 0.5959, 0.4234], ["Ta", 0.844, 0.9634, 0.4256], ["Ta", 0.1036, 0.9901, 0.8093], ["Ta", 0.6627, 0.3625, 0.3698], ["O", 0.3295, 0.9404, 0.1331], ["O", 0.0519, 0.7274, 0.1001], ["O", 0.2738, 0.7289, 0.1927], ["O", 0.9077, 0.8308, 0.2958], ["Ta", 0.7678, 0.5492, 0.9393], ["O", 0.9333, 0.3039, 0.7841], ["O", 0.3605, 0.748, 0.9863], ["Ta", 0.2048, 0.0374, 0.0941], ["O", 0.9035, 0.6244, 0.4528], ["O", 0.2219, 0.5224, 0.2967], ["O", 0.2746, 0.3451, 0.4341], ["O", 0.7688, 0.4298, 0.4667], ["Ta", 0.0346, 0.2213, 0.6639], ["O", 0.7866, 0.8267, 0.4697], ["O", 0.8549, 0.4622, 0.0373], ["O", 0.6955, 0.1107, 0.7651], ["O", 0.3466, 0.9656, 0.627], ["O", 0.1961, 0.9857, 0.9415], ["O", 0.437, 0.3603, 0.0886], ["O", 0.8361, 0.5961, 0.2372], ["O", 0.2333, 0.5608, 0.0623], ["O", 0.0403, 0.5128, 0.1637], ["O", 0.938, 0.3088, 0.5699], ["O", 0.7404, 0.4661, 0.8093], ["O", 0.099, 0.7112, 0.3317], ["O", 0.6826, 0.1985, 0.4362]]}, "structure_after_r2scan": {"lattice_angstrom": [[11.724, -0.278, 0.03], [-0.278, 11.843, -0.058], [0.03, -0.058, 12.084]], "sites_fractional": [["O", 0.9446, 0.3998, 0.3456], ["Ta", 0.5098, 0.6392, 0.3385], ["Ta", 0.8037, 0.4044, 0.7241], ["O", 0.7794, 0.0484, 0.5703], ["Ta", 0.3026, 0.6109, 0.9575], ["Ta", 0.6208, 0.0411, 0.8795], ["O", 0.1814, 0.9681, 0.3982], ["O", 0.6631, 0.6824, 0.8904], ["O", 0.9879, 0.9699, 0.4606], ["O", 0.9866, 0.1131, 0.7815], ["O", 0.0554, 0.0776, 0.9933], ["O", 0.1699, 0.6824, 0.8875], ["O", 0.3095, 0.471, 0.5968], ["O", 0.5391, 0.0365, 0.1901], ["O", 0.8712, 0.5133, 0.6384], ["Ta", 0.9317, 0.4529, 0.4874], ["O", 0.3521, 0.1425, 0.0378], ["O", 0.2975, 0.4979, 0.8337], ["O", 0.464, 0.0808, 0.4074], ["Ta", 0.0161, 0.1452, 0.1297], ["O", 0.7051, 0.9738, 0.3655], ["Ta", 0.6715, 0.1638, 0.6041], ["O", 0.2253, 0.1091, 0.7748], ["O", 0.9309, 0.6136, 0.8663], ["O", 0.5864, 0.8104, 0.0968], ["O", 0.4788, 0.7915, 0.3052], ["O", 0.0119, 0.869, 0.8648], ["O", 0.7523, 0.3816, 0.2335], ["O", 0.5198, 0.1258, 0.6102], ["Ta", 0.9026, 0.4376, 0.1844], ["O", 0.136, 0.3334, 0.7247], ["Ta", 0.825, 0.6916, 0.3651], ["O", 0.5836, 0.1411, 0.9945], ["Ta", 0.4869, 0.1772, 0.1196], ["O", 0.6851, 0.3145, 0.6548], ["O", 0.5745, 0.8843, 0.8715], ["O", 0.4954, 0.3201, 0.4319], ["Ta", 0.2864, 0.3922, 0.7236], ["Ta", 0.3746, 0.1063, 0.7021], ["O", 0.3775, 0.1971, 0.2483], ["O", 0.1352, 0.9438, 0.1743], ["Ta", 0.0254, 0.728, 0.9307], ["Ta", 0.0491, 0.9194, 0.3073], ["O", 0.166, 0.163, 0.1624], ["Ta", 0.5982, 0.0806, 0.3295], ["O", 0.4618, 0.624, 0.1848], ["O", 0.6667, 0.5503, 0.0646], ["Ta", 0.1382, 0.654, 0.2034], ["O", 0.7446, 0.9743, 0.9587], ["O", 0.8316, 0.7469, 0.0018], ["Ta", 0.1694, 0.0275, 0.5454], ["O", 0.4623, 0.0563, 0.8131], ["O", 0.073, 0.1516, 0.5738], ["O", 0.4379, 0.5237, 0.9919], ["O", 0.0952, 0.4673, 0.5127], ["O", 0.3842, 0.2745, 0.7254], ["Ta", 0.6801, 0.8193, 0.9731], ["Ta", 0.5299, 0.4938, 0.1105], ["O", 0.102, 0.9497, 0.6733], ["O", 0.2828, 0.1627, 0.5228], ["O", 0.6625, 0.6662, 0.3856], ["O", 0.5596, 0.4799, 0.2853], ["O", 0.9516, 0.2871, 0.135], ["O", 0.6091, 0.2221, 0.2498], ["Ta", 0.4217, 0.8035, 0.1516], ["O", 0.9601, 0.0474, 0.2417], ["Ta", 0.3741, 0.2229, 0.3996], ["Ta", 0.245, 0.4892, 0.4459], ["O", 0.3972, 0.5826, 0.4325], ["Ta", 0.8264, 0.9387, 0.4652], ["Ta", 0.0978, 0.0072, 0.8229], ["Ta", 0.652, 0.358, 0.3536], ["O", 0.3533, 0.9397, 0.1205], ["O", 0.0548, 0.7251, 0.0811], ["O", 0.2782, 0.7442, 0.2006], ["O", 0.8787, 0.844, 0.3212], ["Ta", 0.7851, 0.5905, 0.9478], ["O", 0.9093, 0.3197, 0.796], ["O", 0.383, 0.7421, 0.0031], ["Ta", 0.2329, 0.0284, 0.0689], ["O", 0.9206, 0.6109, 0.4535], ["O", 0.195, 0.5783, 0.334], ["O", 0.2688, 0.3517, 0.3838], ["O", 0.7516, 0.4264, 0.4525], ["Ta", 0.0079, 0.2392, 0.688], ["O", 0.7969, 0.7989, 0.5154], ["O", 0.8648, 0.4879, 0.0422], ["O", 0.6919, 0.112, 0.759], ["O", 0.3107, 0.9837, 0.6154], ["O", 0.2153, 0.9585, 0.9312], ["O", 0.5096, 0.3354, 0.0976], ["O", 0.8426, 0.5972, 0.2472], ["O", 0.2255, 0.5684, 0.0794], ["O", 0.044, 0.5191, 0.1867], ["O", 0.9096, 0.3074, 0.5827], ["O", 0.7324, 0.4786, 0.8389], ["O", 0.0695, 0.762, 0.302], ["O", 0.6767, 0.1999, 0.441]]}, "notes_on_the_results": {"known_limit": "Against 12 measured cases on GaN and SiC, ten of this method's conduction edges were within about 0.8 eV, as often high as low. MgO's was about 3 eV too low, and that of an oxide of Al and Ti 1.5 eV too high. So a change in the barrier for electrons between insulators was no better than predicting none. "}, "run_times": ["r²SCAN and HSE06 on the channel's crystal in our DFT code (4 atoms): 11 s on 16 vCPUs (Intel Xeon).", "melt, quench and vibrations of the glass with PET-MAD, 6 runs (98 atoms): 900 to 1,981 s each on 4 vCPUs (AMD EPYC, Intel Xeon).", "r²SCAN relaxation of the glass in our DFT code, 6 runs (98 atoms): 135 to 507 s each on 16 vCPUs (AMD EPYC, Intel Xeon).", "levels of the glass in our DFT code, once with HSE06 and twice with dielectric-dependent PBE0, 6 runs (98 atoms): 205 to 414 s each on 16 vCPUs (AMD EPYC).", "melt and quench of the insulator on the channel with PET-MAD, 10 runs (282 atoms): 647 to 1,406 s each on 16 vCPUs (AMD EPYC, Intel Xeon).", "r²SCAN relaxation of the stack in our DFT code, 10 runs (372 atoms): 353 to 814 s each on 16 vCPUs (AMD EPYC, Intel Xeon)."]}